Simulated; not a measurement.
{"formula": "Cs3CeU2S6", "space_group": "C2/m", "property": "altermagnetism and spin splitting", "method": {"name": "r²SCAN+rVV10", "program": "dft", "known_error": "Its classing of a given order agreed with a second analysis for all 137 antiferromagnets in our tests, so it is as sure as the calculated order and structure."}, "notes": ["These values belong to the calculated collinear order, which may well not be the real one, and another order would have others.", "The values leave out spin–orbit coupling.", "The remaining notes are on the crystal's structure and ground state.", "r²SCAN leaves the 4f electron of trivalent Ce at the Fermi level, which can make an insulator a metal. A partly filled 4f shell has several states in r²SCAN, and a calculation can end in one that is up to 0.1 eV per atom above the lowest.", "A partly filled 5f shell has several states in r²SCAN, and a calculation can end in one that is up to 0.1 eV per atom above the lowest, with another gap and another ranking of the magnetic orders.", "The moments on uranium are the spins alone, without the orbital moment, which opposes the spin and is usually as large or larger. The real moments on uranium, and their order, may be quite different, or they may vanish.", "r²SCAN puts the filled 5f levels of uranium too high and the empty ones too low, so the real gap may be much wider than r²SCAN's.", "With spin–orbit coupling a gap in r²SCAN+rVV10 is usually too narrow, so it needn't be nearer the real one than the gap without.", "r²SCAN+rVV10 can choose the wrong magnetic order, or give one to a crystal that really has none."], "values": {"is_altermagnet": false, "largest_spin_moment_within_a_sphere_μB": 2.56}, "structure": {"cell": {"a": 7.275, "b": 12.597, "c": 8.421, "beta": 106.73}, "sites": [["Cs", "2a", 0, 0, 0], ["Cs", "4g", 0, 0.3349, 0], ["Ce", "2d", 0, 0.5, 0.5], ["U", "4h", 0, 0.1665, 0.5], ["S", "4i", 0.225, 0, 0.6874], ["S", "8j", 0.2314, 0.3312, 0.6878]], "relaxed_in": "r²SCAN+rVV10", "starting_structure": "a calculated one from the Alexandria database"}, "ground_state": {"method": "r²SCAN+rVV10", "program": "dft", "energy_above_hull_meV_per_atom": 6, "magnetic_order": "antiferromagnetic"}, "notes_on_the_results": {"notes": ["In the calculated order, U spins are opposed in 2/3 of the U–U pairs at 4.20 Å. In the calculated order, Ce spins are opposed in 2/3 of the Ce–Ce pairs at 7.27 Å and in all at 8.42 Å. The real crystal's pattern can be another.", "It isn't an altermagnet, since a translation takes one spin's atoms to the other's, which makes the two spins' bands the same at every k-point. None of the orders that were searched is one."]}}